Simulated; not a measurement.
{"formula": "Sr2Pb2GdCu3O8", "space_group": "P4/mmm", "property": "band gap and magnetic moments under pressure", "method": {"name": "r²SCAN, from cells of slightly less and more volume with the shape and atoms relaxed, at 0 K", "program": "dft", "known_error": "In our tests of r²SCAN on nine mostly stiff crystals without moments, the gap's dE/d ln V was on average 1.0 eV from the measured one and its dE/dP 7 meV per GPa, though a soft crystal's error per GPa can be many times that, and those tests say nothing of a magnet's slopes."}, "notes": ["The remaining notes are on the crystal's structure and ground state.", "r²SCAN binds monovalent Cu in oxides too weakly against divalent Cu and the metal, by about 0.1 eV for each Cu atom in our test against measurement. So it makes Cu₂O unstable against CuO and Cu, though the real one is stable.", "With spin–orbit coupling a gap in r²SCAN is usually too narrow, so it needn't be nearer the real one than the gap without.", "r²SCAN can choose the wrong magnetic order, or give one to a crystal that really has none."], "caution": "Some of these results are doubtful; see the notes after them.", "structure": {"cell": {"a": 3.816, "c": 15.814}, "sites": [["Sr", "2g", 0, 0, 0.2211], ["Pb", "2h", 0.5, 0.5, 0.3873], ["Gd", "1a", 0, 0, 0], ["Cu", "1b", 0, 0, 0.5], ["Cu", "2h", 0.5, 0.5, 0.1053], ["O", "2g", 0, 0, 0.3836], ["O", "2h", 0.5, 0.5, 0.2511], ["O", "4i", 0, 0.5, 0.0944]], "relaxed_in": "r²SCAN", "starting_structure": "a calculated one from the Materials Project"}, "values": {"gap_slope_with_pressure_meV_per_GPa": -2.1, "gap_slope_with_log_volume_eV": 0.23, "least_direct_gap_slope_with_log_volume_eV": -3.12, "log_moment_slope_with_log_volume": 0.06, "hydrostatic_bulk_modulus_GPa": 112}, "ground_state": {"method": "r²SCAN", "program": "dft", "energy_above_hull_meV_per_atom": 11, "band_gap_eV": 0.48, "band_gap_with_spin_orbit_eV": 0.0, "magnetic_order": "antiferromagnetic"}, "notes_on_the_results": {"notes": ["With 2% less and more volume (steps of 0.02 in ln V), and the shape and atoms relaxed, in the same magnetic order, the pressure changes by +2.36 and −2.13 GPa, which is a bulk modulus of 112 GPa. Each 1% of volume changes a by 0.30% and c by 0.40%.", "The r²SCAN gap changes by −5 meV when squeezed and by +4 meV when stretched, so dE/d ln V is 0.23 eV and dE/dP is −2.1 meV per GPa.", "The least direct gap changes by +59 meV when squeezed and by −66 meV when stretched, so its dE/d ln V is −3.12 eV and its dE/dP is 27.8 meV per GPa.", "The integral of the spin density's size, which is 0.52 μB per atom, changes by −0.13% when squeezed and by +0.12% when stretched, so d ln m/d ln V is 0.06.", "Its elastic constants didn't settle whether the structure is mechanically stable, and these results are for it with its symmetry kept.", "A slope of under 1 eV in the volume is within the method's error, so even its sign is unsure.", "Spin–orbit coupling closes the gap in r²SCAN, so these values, which leave it out, may be far off.", "The remaining notes are on the crystal's structure and ground state.", "Without a U, the gap in r²SCAN of a compound with moments on an open d shell can be several times too narrow."]}, "run_times": {"this_property": ["r²SCAN relaxation in a fixed cell, 5 runs (32 atoms, 100 k-points, spin-polarised): from 63 s (1 step) to 2.9 min (5 steps) on 16 vCPUs (AMD EPYC), summing to 8.7 min.", "r²SCAN single point with band energies, 3 runs (32 atoms, 100 k-points, spin-polarised): from 69 s (bands at 21 k-points) to 87 s (bands at 32 k-points) on 16 vCPUs (AMD EPYC), summing to 4.0 min.", "Together these used 3.4 vCPU-hours."]}}